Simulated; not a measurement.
{"formula": "BiPtO3", "space_group": "P2_1/m", "property": "Bader charges", "method": {"name": "r²SCAN, with Bader's analysis of the density", "program": "our DFT code", "known_error": "In our tests on over 100 crystals, our DFT code's and VASP's mean charges of an element differed by 0.01 e in the median, and by about 0.3 e at most, in perchlorates, where our DFT code's match a calculation with all the electrons."}, "notes": ["Sites are numbered by element in the order of the structure's list, and are given only where an element's atoms differ by 0.05 e or more.", "A Bader charge is not an oxidation state: in a salt it's usually smaller, and in an alloy it also counts how the atoms share the space.", "Our own script averages the atoms' charges, and gives any maximum of the density on a bond between two like atoms of a non-metal or metalloid to those atoms.", "The values leave out spin–orbit coupling.", "The remaining notes are on the crystal's structure and ground state.", "With spin–orbit coupling a gap in r²SCAN is usually too narrow, so it needn't be nearer the real one than the gap without."], "caution": "The crystal's structure or ground state is in some doubt; see the notes after the results.", "values": {"mean_charges_e": {"Bi": 1.93, "Pt": 1.24, "O": -1.06}, "charges_of_unlike_sites_e": {"Pt1": 1.59, "Pt2": 0.88, "O1": -1.04, "O2": -1.01, "O3": -1.12, "O4": -1.02}, "mean_basin_volumes_Å3": {"Bi": 17.2, "Pt": 15.2, "O": 11.2}}, "structure": {"cell": {"a": 5.922, "b": 7.304, "c": 6.408, "beta": 108.08}, "sites": [["Bi", "2e", 0.0017, 0.25, 0.4548], ["Bi", "2e", 0.4599, 0.25, 0.952], ["Pt", "2a", 0, 0, 0], ["Pt", "2d", 0.5, 0, 0.5], ["O", "2e", 0.6464, 0.25, 0.4769], ["O", "2e", 0.8917, 0.25, 0.0499], ["O", "4f", 0.1196, 0.0503, 0.7427], ["O", "4f", 0.351, 0.0279, 0.1711]], "relaxed_in": "r²SCAN", "starting_structure": "a calculated one from the Alexandria database"}, "ground_state": {"method": "r²SCAN", "program": "our DFT code", "energy_above_hull_meV_per_atom": 54, "magnetic_order": "none"}, "notes_on_the_results": {"notes": ["The remaining notes are on the crystal's structure and ground state.", "In our tests on compounds of Rh, Ir, Pd, Pt or Au with oxygen or a halogen, so narrow a gap in r²SCAN was typically 45 to 65% narrower than HSE06's, which may itself be too wide."]}, "run_times": {"this_property": ["Our DFT code, r²SCAN single point with Bader charges (20 atoms, 144 k-points): 16 s on 16 vCPUs (AMD EPYC)."]}}